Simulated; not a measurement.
{"formula": "Cs3V2Cl9", "space_group": "P6_3/mmc", "property": "effective masses", "method": {"name": "r²SCAN+U+rVV10 without spin–orbit coupling or phonons, as the bare bands' conductivity masses, averaged over each edge's carriers at 300 K", "program": "The DFT code and BoltzTraP2 26.3.1"}, "notes": ["A carrier's mass is the harmonic mean over directions.", "The distance to the next band is the least at one k-point, among the states within 0.1 eV of the edge.", "The moments are held in their order, which a real crystal may have lost at 300 K. Another order, even of nearly the same energy, can halve or double a heavy mass.", "Values are capped at 50 mₑ. A heavier mass is only rough, and the interpolation's noise can make it far too light.", "These masses can depend strongly on the U, and with the same U two codes differed by a quarter in one of our tests. Real carriers in such a crystal may hop as small polarons, which are left out.", "The remaining notes are on the crystal's structure and ground state.", "In our tests on five chlorides and bromides, the gap in r²SCAN with a U was up to 1.5 eV too narrow.", "r²SCAN+U+rVV10 can choose the wrong magnetic order, or give one to a crystal that really has none."], "caution": "Some of these results are doubtful; see the notes after them.", "values": {"electron_mass_mₑ": 7.4, "electron_masses_by_direction_mₑ": {"in the ab plane": 5.0, "along c": "over 50"}, "electron_density_of_states_mass_mₑ": 4.2, "effective_density_of_conduction_states_at_300_K_per_cm3": 2.1e+20, "conduction_bottom_at": "Γ", "distance_to_the_next_conduction_band_of_its_spin_eV": 0.05, "hole_mass_mₑ": 11, "hole_masses_by_direction_mₑ": {"in the ab plane": 7.3, "along c": "over 50"}, "hole_density_of_states_mass_mₑ": 9.3, "effective_density_of_valence_states_at_300_K_per_cm3": 7.2e+20, "valence_top_at": "M", "distance_to_the_next_valence_band_of_its_spin_eV": 0.03}, "structure": {"cell": {"a": 7.19, "c": 17.747}, "sites": [["Cs", "2b", 0, 0, 0.25], ["Cs", "4f", "1/3", "2/3", 0.0799], ["V", "4f", "1/3", "2/3", 0.6569], ["Cl", "6h", 0.5152, 0.0304, 0.25], ["Cl", "12k", 0.1748, 0.3496, 0.5899]], "relaxed_in": "r²SCAN+U+rVV10 (U = 1 eV on V)", "starting_structure": "a calculated one from the Materials Project"}, "ground_state": {"method": "r²SCAN+U+rVV10", "program": "dft", "energy_above_hull_meV_per_atom": 0, "magnetic_order": "antiferromagnetic", "kind_of_order_is_decided_in_this_method": false}, "notes_on_the_results": {"notes": ["Electrons, whose edge lies at Γ: 5.00 mₑ in the ab plane and 160 along c, with a harmonic mean of 7.38. Their density-of-states mass, with all bands and valleys, is 4.17 mₑ. At the edge's own wavevector, the next band of its spin lies 0.10 eV higher. Among the states within 0.1 eV of the edge, that vertical distance falls to about 0.05 eV.", "Holes, whose edge lies at M: 7.35 mₑ in the ab plane and 1200 along c, with a harmonic mean of 11.0. Their density-of-states mass, with all bands and valleys, is 9.34 mₑ. At the edge's own wavevector, the next band of its spin lies 0.09 eV lower. Among the states within 0.1 eV of the edge, that vertical distance falls to about 0.03 eV.", "The gap of these bands, 1.41 eV, is well under HSE06's, 2.77, but HSE06 can overstate the gaps of such compounds, so either may be the nearer.", "The remaining notes are on the crystal's structure and ground state.", "The magnetic order is undecided, since the lowest states are too close to rank with confidence.", "The gap depends on the order: in r²SCAN+U+rVV10 and on the same k-points, another state, with a net moment of 4.0 μB per formula unit, has a gap that is 0.28 eV narrower."], "on_the_method": {"known_error": "We have no test on magnets or on bands as narrow as its electrons' and holes', whose masses depend strongly on the functional and the U, and whose real carriers often hop as small polarons."}}, "run_times": {"this_property": ["r²SCAN+U+rVV10 single point with band energies, 4 runs (28 atoms, 81 k-points, spin-polarised): from 39 s (bands at 17 k-points) to 3.6 min (bands at 320 k-points) on 16 vCPUs (AMD EPYC), summing to 8.0 min.", "BoltzTraP2, band interpolation and Boltzmann transport (28 atoms, 12 bands, 17 irreducible k-points): 3 s on 4 vCPUs (AMD EPYC).", "Together these used 2.1 vCPU-hours."]}}